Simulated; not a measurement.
{"formula": "SrCaGa4O8", "space_group": "Imm2", "property": "Seebeck coefficient against doping and temperature", "of": {"carriers": "electrons"}, "method": {"name": "Boltzmann equation at a constant relaxation time, on r²SCAN's bands with spin–orbit coupling", "program": "The DFT code and BoltzTraP2 26.3.1", "known_error": "In our only tests with gaps over 1 eV in r²SCAN, on three oxides and TiCoSb, whose gaps reach 2.2 eV, it fell short of all 14 measured coefficients, typically by a third."}, "notes": ["BoltzTraP2 interpolated the bands from 115 k-points that symmetry leaves distinct, and misses further points near the edges by about 1 meV.", "Each mass is that of one parabolic band with as many electrons and the same conductivity or Seebeck coefficient.", "The values without an axis are for grains of all orientations side by side.", "While one sign of carrier conducts, the coefficient depends on how the relaxation time changes with energy, and not on its length. The second set of values has scattering in proportion to the density of states, which in doped crystals missed measurements by more, nearly always falling short, and sometimes had the wrong sign.", "The highest power factor is sought among the dopings of 10¹⁷ to 10²¹ per cm³ that give the coefficient the carriers' own sign, and leave the Fermi level within 0.5 eV of the gap.", "Doping only moves the Fermi level in the static crystal's bands, which is crude at 10²¹ per cm³. Phonon drag and polarons are left out, and whether the crystal can be so doped or so heated isn't calculated.", "The remaining notes are on the crystal's structure and ground state.", "The gap in r²SCAN is typically 20 to 30% too narrow, by our tests."], "caution": "Some of these results are doubtful; see the notes after them.", "values": {"net_doping_per_cm3": [1e+18, 1e+19, 1e+20, 1e+21], "seebeck_coefficient_microvolt_per_K": {"300 K": [-364, -178, -52, null], "600 K": [-455, -261, -98, null], "900 K": [-509, -313, -136, null]}, "seebeck_coefficient_with_scattering_by_density_of_states_microvolt_per_K": {"300 K": [-315, -137, -31, null], "600 K": [-405, -214, -64, null], "900 K": [-457, -262, -94, null]}, "seebeck_coefficient_by_axis_microvolt_per_K": {"a": {"300 K": [-364, -178, -52, null], "600 K": [-454, -260, -98, null], "900 K": [-508, -312, -136, null]}, "b": {"300 K": [-364, -178, -52, null], "600 K": [-455, -261, -98, null], "900 K": [-509, -313, -136, null]}, "c": {"300 K": [-364, -178, -52, null], "600 K": [-455, -261, -98, null], "900 K": [-509, -313, -136, null]}}, "conductivity_over_relaxation_time_1e18_per_ohm_m_s": {"300 K": [0.076, 0.75, 7.0, null], "600 K": [0.073, 0.73, 6.9, null], "900 K": [0.071, 0.7, 6.7, null]}, "conductivity_over_relaxation_time_by_axis_1e18_per_ohm_m_s": {"a": {"300 K": [0.067, 0.66, 6.1, null], "600 K": [0.064, 0.64, 6.0, null], "900 K": [0.062, 0.62, 5.9, null]}, "b": {"300 K": [0.08, 0.79, 7.4, null], "600 K": [0.077, 0.77, 7.3, null], "900 K": [0.075, 0.74, 7.1, null]}, "c": {"300 K": [0.081, 0.8, 7.5, null], "600 K": [0.078, 0.78, 7.3, null], "900 K": [0.076, 0.75, 7.2, null]}}, "fermi_level_above_the_conduction_band_bottom_eV": {"300 K": [-0.04, 0.03, 0.2, null], "600 K": [-0.14, -0.01, 0.19, null], "900 K": [-0.26, -0.08, 0.17, null]}, "conductivity_mass_in_electron_masses": {"300 K": [0.37, 0.38, 0.4, null], "600 K": [0.39, 0.39, 0.41, null], "900 K": [0.4, 0.4, 0.42, null]}, "seebeck_mass_in_electron_masses": {"300 K": [0.36, 0.37, 0.38, null], "600 K": [0.37, 0.37, 0.38, null], "900 K": [0.37, 0.38, 0.38, null]}, "highest_power_factor_over_relaxation_time_1e10_W_per_m_K2_s": {"300 K": 2.5, "600 K": 6.9, "900 K": 12}, "doping_at_that_power_factor_per_cm3": {"300 K": 2e+19, "600 K": 6e+19, "900 K": 1e+20}, "seebeck_coefficient_at_that_power_factor_microvolt_per_K": {"300 K": -130, "600 K": -132, "900 K": -134}, "gap_of_these_bands_eV": 3.67}, "structure": {"cell": {"a": 8.07, "b": 9.107, "c": 5.145}, "sites": [["Sr", "2a", 0, 0, 0], ["Ca", "2b", 0, 0.5, 0.4374], ["Ga", "8e", 0.2124, 0.333, 0.9683], ["O", "4c", 0.1871, 0, 0.5943], ["O", "4d", 0, 0.3252, 0.0955], ["O", "8e", 0.2104, 0.3398, 0.6103]], "relaxed_in": "r²SCAN", "starting_structure": "a calculated one, made by putting other elements into a structure from the Materials Project or the Crystallography Open Database and relaxing it with the learned potential PET-OMat"}, "ground_state": {"method": "r²SCAN", "program": "dft", "energy_above_hull_meV_per_atom": 12, "magnetic_order": "none"}, "notes_on_the_results": {"notes": ["The bands have a gap of 3.67 eV, against a gap of 3.67 eV without spin–orbit coupling.", "Within 0.3 eV of their bottom, the conduction bands have minima at Γ (one valley).", "A null Seebeck coefficient at one doping is where the Fermi level would lie over 0.5 eV beyond the gap, which wasn't calculated."]}, "run_times": {"this_property": ["r²SCAN+SOC single point with band energies, 3 runs (14 atoms, 45 k-points): from 17 s (bands at 51 k-points) to 49 s (bands at 69 k-points) on 16 vCPUs, summing to 95 s.", "BoltzTraP2, band interpolation and Boltzmann transport (14 atoms, 24 bands, 115 irreducible k-points): 9 s on 4 vCPUs (Intel Xeon).", "BoltzTraP2, band interpolation and search for valleys (14 atoms, 24 bands, 115 irreducible k-points): 3 s on 4 vCPUs (Intel Xeon).", "Together these used 26 vCPU-minutes."]}}